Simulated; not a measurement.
{"formula": "Cs4AsF", "space_group": "C2/c", "property": "Bader charges", "method": {"name": "r²SCAN+rVV10, with Bader's analysis of the density", "program": "our DFT code", "known_error": "In our tests on over 100 crystals, our DFT code's and VASP's mean charges of an element differed by 0.01 e in the median, and by about 0.3 e at most, in perchlorates, where our DFT code's match a calculation with all the electrons."}, "notes": ["Sites are numbered by element in the order of the structure's list, and are given only where an element's atoms differ by 0.05 e or more.", "A Bader charge is not an oxidation state: in a salt it's usually smaller, and in an alloy it also counts how the atoms share the space.", "Our own script averages the atoms' charges, and gives any maximum of the density on a bond between two like atoms of a non-metal or metalloid to those atoms."], "caution": "The crystal's structure or ground state is in some doubt; see the notes after the results.", "structure": {"cell": {"a": 10.111, "b": 17.246, "c": 7.675, "beta": 128}, "sites": [["Cs", "8f", 0.1268, 0.2027, 0.1267], ["Cs", "8f", 0.2524, 0.4744, 0.2745], ["As", "4e", 0, 0.6326, 0.25], ["F", "4e", 0, 0.0706, 0.25]], "relaxed_in": "r²SCAN+rVV10", "starting_structure": "a calculated one from the Alexandria database"}, "values": {"mean_charges_e": {"Cs": 0.68, "As": -1.82, "F": -0.9}, "charges_of_unlike_sites_e": {"Cs1": 0.65, "Cs2": 0.71}, "mean_basin_volumes_Å3": {"Cs": 45.2, "As": 59.5, "F": 19.4}}, "ground_state": {"method": "r²SCAN+rVV10", "program": "our DFT code", "energy_above_hull_meV_per_atom": 72, "magnetic_order": "none"}, "notes_on_the_results": {"notes": ["The remaining notes are on the crystal's structure and ground state.", "In r²SCAN+rVV10, a gap as narrow as this crystal's is often half the real one, or less."]}, "run_times": {"this_property": ["Our DFT code, r²SCAN+rVV10 single point with Bader charges (12 atoms, 75 k-points): 25 s on 16 vCPUs (Intel Xeon)."]}}